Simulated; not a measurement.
{"formula": "Ba2MgSnS5", "space_group": "Cmc2_1", "property": "electric field gradients and quadrupole couplings", "method": {"name": "r²SCAN+rVV10", "program": "dft", "known_error": "In our tests on 74 crystals, 83 quadrupole couplings of various elements lay typically 10% from the measured ones, and within 25% four times in five, though small ones can be far off."}, "notes": ["The gradients are for atoms at rest. Vzz is the tensor's principal value of largest size. A coupling is the size of eQVzz/h, for the isotope's tabulated quadrupole moment Q (Stone, IAEA, INDC(NDS)-0833, 2021). A site's number counts its element's sites in the structure's order.", "Spin–orbit coupling is left out, which can move the gradients at and beside Sn. In our tests it moved some heavy elements' by next to nothing, and Bi's in Bi₂Se₃ by over half."], "caution": "Some of these results are doubtful; see the notes after them.", "structure": {"cell": {"a": 3.997, "b": 18.593, "c": 12.55}, "sites": [["Ba", "4a", 0, 0.1267, 0], ["Ba", "4a", 0, 0.133, 0.3701], ["Mg", "4a", 0, 0.2245, 0.65], ["Sn", "4a", 0, 0.4377, 0.2373], ["S", "4a", 0, 0.0397, 0.6259], ["S", "4a", 0, 0.2941, 0.0266], ["S", "4a", 0, 0.3156, 0.2979], ["S", "4a", 0, 0.3535, 0.6817], ["S", "4a", 0, 0.4984, 0.4029]], "relaxed_in": "r²SCAN+rVV10", "starting_structure": "a calculated one from the Alexandria database"}, "values": {"sites": {"Ba1": {"Vzz_1e21_V_per_m2": -5.82, "asymmetry": 0.48, "isotope": "137Ba", "quadrupole_coupling_size_MHz": 33.2, "highest_NQR_line_MHz": 17.2}, "Ba2": {"Vzz_1e21_V_per_m2": 8.43, "asymmetry": 0.06, "isotope": "137Ba", "quadrupole_coupling_size_MHz": 48.1, "highest_NQR_line_MHz": 24.1}, "Mg": {"Vzz_1e21_V_per_m2": 1.22, "asymmetry": 0.15, "Vzz_axis": "at 64° to its shortest bond (to S)", "isotope": "25Mg", "quadrupole_coupling_size_MHz": 5.87, "highest_NQR_line_MHz": 1.75}, "Sn": {"Vzz_1e21_V_per_m2": -6.52, "asymmetry": 0.81}, "S1": {"Vzz_1e21_V_per_m2": -15.9, "asymmetry": 0.73, "isotope": "33S", "quadrupole_coupling_size_MHz": 26.6, "highest_NQR_line_MHz": 14.4}, "S2": {"Vzz_1e21_V_per_m2": 2.92, "asymmetry": 0.17, "isotope": "33S", "quadrupole_coupling_size_MHz": 4.9, "highest_NQR_line_MHz": 2.46}, "S3": {"Vzz_1e21_V_per_m2": 13.4, "asymmetry": 0.33, "isotope": "33S", "quadrupole_coupling_size_MHz": 22.4, "highest_NQR_line_MHz": 11.4}, "S4": {"Vzz_1e21_V_per_m2": 2.84, "asymmetry": 0.99, "isotope": "33S", "quadrupole_coupling_size_MHz": 4.77, "highest_NQR_line_MHz": 2.75}, "S5": {"Vzz_1e21_V_per_m2": 15.6, "asymmetry": 0.04, "isotope": "33S", "quadrupole_coupling_size_MHz": 26.1, "highest_NQR_line_MHz": 13.1}}}, "ground_state": {"method": "r²SCAN+rVV10", "program": "dft", "energy_above_hull_meV_per_atom": 72, "magnetic_order": "none"}, "notes_on_the_results": {"notes": ["Where the asymmetry is near 1, Vzz's sign and axis say little.", "The remaining notes are on the crystal's structure and ground state.", "At its size, the gap in r²SCAN+rVV10 is typically 20 to 40% too narrow, by our tests, and can be under half the real one."]}, "run_times": {"this_property": ["r²SCAN+rVV10 single point with electric field gradients (18 atoms, 80 k-points): 16 s on 16 vCPUs (AMD EPYC)."]}}